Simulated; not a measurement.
{"formula": "BaCeNi2As2", "space_group": "P-3m1", "property": "relaxed structure and formation energy", "method": {"name": "r²SCAN", "program": "dft", "known_error": "On compounds other than oxides and halides in our tests, it missed measured formation enthalpies by 0.06 eV per atom and volumes by 1.6% on average. Its competing phases and elements may have used any of our builds. Put on one zero, their energies agreed within 0.13 meV per atom in nine of ten, but about one magnetic run in fifty ended in another state."}, "notes": ["A learned potential took the relaxation's first steps, and DFT finished it. No distortion of lower symmetry was looked for, except any that an order of spins or orbitals brings, so the crystal may be unstable against one.", "The hull is built from a list of measured and predicted phases of these elements, in the same method. Most of those were relaxed by a learned potential and then loosely by DFT, which in a few left the potential's cell as it was.", "In our tests the cohesive energies of 22 transition metals missed by 0.4 eV per atom on average, and a compound carries its elements' errors in proportion.", "The states at the Fermi level are averaged over about 0.1 eV.", "Our list of phases has no other structure of this formula, so none was compared.", "r²SCAN leaves the 4f electron of trivalent Ce at the Fermi level, which can make an insulator a metal. A partly filled 4f shell has several states in r²SCAN, and a calculation can end in one that is up to 0.1 eV per atom above the lowest.", "The moment on Ce is the spin alone, without the orbital moment, which opposes the spin and is usually larger."], "caution": "Some of these results are doubtful; see the notes after them.", "structure": {"cell": {"a": 4.148, "c": 8.577}, "sites": [["Ba", "1a", 0, 0, 0], ["Ce", "1b", 0, 0, 0.5], ["Ni", "2d", "1/3", "2/3", 0.2905], ["As", "2d", "1/3", "2/3", 0.7239]], "relaxed_in": "r²SCAN", "before_relaxation": {"source": "a calculated one from the Alexandria database", "space_group": "P-3m1", "cell": {"a": 4.183, "c": 8.567}, "sites": [["Ba", "1a", 0, 0, 0], ["Ce", "1b", 0, 0, 0.5], ["Ni", "2d", "1/3", "2/3", 0.2926], ["As", "2d", "1/3", "2/3", 0.7212]]}}, "values": {"formation_energy_eV_per_atom": -1.006, "energy_above_hull_meV_per_atom": 24, "cohesive_energy_eV_per_atom": 4.51, "band_gap_eV": 0.0, "states_at_fermi_level_per_eV_per_atom": 0.4, "unenhanced_sommerfeld_coefficient_mJ_per_K2_per_mol_of_atoms": 0.95, "density_g_per_cm3": 7.08, "volume_Å3_per_atom": 21.3, "magnetic_order": "antiferromagnetic", "kind_of_order_is_decided_in_this_method": true, "net_moment_μB_per_formula_unit": 0.0, "dimensions_of_bonding": 3, "is_polar": false, "nearest_neighbours_Å": {"Ni–As": 2.4, "Ce–Ni": 2.99, "Ba–As": 3.37}, "neighbours": {"Ba": "6 As at 3.37 Å [BaAs₆ octahedron, angles 76 to 104°]", "Ce": "6 Ni at 2.99 Å and 6 As at 3.07 Å [CeAs₆ octahedron, angles 85 to 95°]", "Ni": "3 As at 2.40 Å and 3 Ce at 2.99 Å [NiAs₃ trigonal plane]", "As": "3 Ni at 2.40 Å, 3 Ce at 3.07 Å and 3 Ba at 3.37 Å"}, "shortest_distances_of_other_pairs_Å": {"Ba–Ni": 3.46}, "lowest_mixture_of_other_formulas": [{"formula": "CeAs", "space_group": "Fm-3m", "share_of_atoms": 0.333, "formation_energy_eV_per_atom": -1.752, "structure_is_from": "the Materials Project"}, {"formula": "Ba5As4", "space_group": "Cmce", "share_of_atoms": 0.286, "formation_energy_eV_per_atom": -1.357, "structure_is_by_analogy": true}, {"formula": "Ni", "share_of_atoms": 0.262}, {"formula": "BaNi9As5", "space_group": "P6_3/mmc", "share_of_atoms": 0.119, "formation_energy_eV_per_atom": -0.484, "structure_is_from": "the Materials Project"}], "energy_above_that_mixture_meV_per_atom": 24}, "notes_on_the_results": {"notes": ["Through its 6 As, Ba shares faces with 2 Ce, edges with 6 Ba and 6 Ni, and corners with 12 Ce and 6 Ni. Through its 6 As, Ce shares faces with 2 Ba, edges with 6 Ce and 6 Ni, and corners with 12 Ba and 6 Ni. Through its 3 As, Ni shares edges with 3 Ba and 3 Ce, and corners with 3 Ba, 3 Ce and 6 Ni (Ni–As–Ni 120°).", "The formation energy is relative to bcc Ba, fcc Ce, ferromagnetic fcc Ni and black As (not its usual form).", "DFT often gives a metal weak moments that the real one lacks, so this one's may not be real."]}, "run_times": {"relaxation_and_ground_state": ["The learned potential PET-OMat, first guess at the structure, which DFT may not use (6 atoms): 9 s on 4 vCPUs (AMD EPYC).", "r²SCAN single point, 7 runs (6 atoms): from 8 s (450 k-points, light settings) to 55 s (864 k-points, spin-polarised) on 4 vCPUs (Intel Xeon), summing to 2.7 min.", "r²SCAN single point, 7 runs (spin-polarised): from 14 s (12 atoms, 225 k-points, light settings) to 71 s (24 atoms, 144 k-points, light settings) on 16 vCPUs, summing to 4.0 min.", "r²SCAN relaxation, 4 runs (spin-polarised): from 17 s (6 atoms, 882 k-points, 7 steps) to 87 s (12 atoms, 432 k-points, 6 steps) on 16 vCPUs, summing to 2.9 min.", "r²SCAN single point with band energies, 2 runs (12 atoms, 432 k-points, bands at 241 k-points, spin-polarised): 1.7 to 2.3 min each on 16 vCPUs (Intel Xeon).", "r²SCAN single point with band energies (12 atoms, 432 k-points, bands at 241 k-points, spin-polarised): 3.9 min on 16 vCPUs (Intel Xeon).", "Together these used 4.1 vCPU-hours."]}}